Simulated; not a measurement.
{"fragment": "CHCCHC", "formula": "C4H2", "face": "θ-CuAl₂(001)", "about": "Part of a network of reactions for the thermal atomic layer deposition of CuAl2 on itself. The slab was cut from the crystal at rev-vdW-DF2's lattice (a = 6.044, c = 4.870 Å), and is 7.1 Å thick, with its lowest 55% of atoms held and Al outermost. In rev-vdW-DF2 it had the lowest surface energy of 29 endings of 9 low-index faces that aren't polar, each in its smallest cell, at chemical potentials midway between those of the film's equilibria with its two neighbouring solids. In rev-vdW-DF2's tests of this slab with Cl, CO and an adatom, a finer k-mesh than the energies' moved an energy of adsorption by up to 0.07 eV (5.8%), a wider cell (where the site was the same) by 0.02 eV (1.8%), and more held layers by 0.10 eV (8.0%), where the percentages are of those energies' mean size. The film is taken to be this form of the crystal, though it may grow in another, or be amorphous.", "method": "Plane-wave PAW DFT. rev-vdW-DF2 made the structures and vibrations, from starts that learned potentials proposed, and r²SCAN+rVV10, optB88-vdW and RPBE are single points on those structures. optB88-vdW is close kin to rev-vdW-DF2, so their agreement shows little, and RPBE has no dispersion, so it binds large fragments too weakly. A star marks what is adsorbed. Each fragment is alone in its cell on a clean face, where a film that grows is crowded and rough. Energies are electronic, with no zero-point energy unless they say so. The slab is Al64Cu24, with its lowest 48 atoms held, in a cell of 1.46 nm² by 22.5 Å, with a dipole correction. Its k-mesh is 3×3 for structures and 3×3 for energies, which are extrapolated from a Gaussian smearing of 0.2 eV. Each energy had a search for lower electronic states. rev-vdW-DF2's also tested for a magnet, and the other methods have spin only where it found one. Free molecules and solids were relaxed in rev-vdW-DF2 too, in cells and meshes of their own, and each method has one cutoff for them and the slab. Atoms count as bonded within 1.22 times the sum of their covalent radii plus 0.1 Å, and hollows of different stacking aren't told apart. Wavenumbers are with the slab held still, so by the reduced mass the stretch of a bond to one of its atoms is too low, by up to about half where that atom is much the lighter.", "search": "The learned potential PET-MAD relaxed 112 starts, which were made by docking it at random sites. It then tried 64 changes to the lowest. Another learned potential relaxed 144 more starts. DFT relaxed 5 of the proposed structures.", "known_errors": ["Against 9 binding energies of H, O and small molecules on Ru, Rh and Ir, derived from measurements, the mean absolute error was 0.33 eV (29% of the mean size) in rev-vdW-DF2, 0.49 (43%) in r²SCAN+rVV10, 0.33 (29%) in optB88-vdW and 0.29 (25%) in RPBE. In rev-vdW-DF2, all of them were too strong. RPBE's error is mostly that of NH₃ and two alkanes, which it binds too weakly or not at all. In rev-vdW-DF2, 7 differences between them of over 0.2 eV (0.61 on average) were 25% off, and 100% had the right sign. So rev-vdW-DF2 missed our pass mark (0.2 eV and 25%, with differences under 50% off and 85% right in sign). Trends between faces are barely tested. No measured case had a halogen, a precursor or a large ligand, or was on Mo or a compound.", "A random 75 early fragments were searched again, about three times as hard and from another seed. In rev-vdW-DF2 that found a state over 0.1 eV lower (3% of a mean formation energy) in 6 of them, by at most 0.8 eV. The larger ones among them had had about 50 to 65 starts on PET-MAD, where later ones have 112."], "first_starts_that_became_something_else_on_PET-MAD": {"cyclo[C(CH)CCH]*": 3, "CHCCCH*": 1, "[CH]1[C]2[CH][C]12*": 1}, "formation_energy_eV": {"reaction": "4 CH4(g) → CHCCHC* + 7 H2(g)", "rev-vdW-DF2": 5.79, "r²SCAN+rVV10": 6.53, "optB88-vdW": 5.62, "RPBE": 6.86, "range": "1.24 eV, 20% of their mean size (0.91 eV without RPBE)", "signs": "agree"}, "in_rev-vdW-DF2": {"bonded": "C to 3 Al and 1 Cu; C to 1 Al (×2); C to 2 Al", "bonds_to_the_slab_Å": {"C1–Al(s)": [2.0, 2.1, 2.31], "C1–Cu(s)": [2.06], "C2–Al(s)": [2.19], "C4–Al(s)": [1.95], "C5–Al(s)": [2.06, 2.14]}, "own_bonds_Å": {"C1–C2": 1.52, "C2–H3": 1.1, "C2–C4": 1.42, "C4–C5": 1.45, "C5–H6": 1.11}, "bader_charge_e": -3.78, "bader_charges_e": {"C1": -1.61, "C2": -0.34, "H3": 0.03, "C4": -0.74, "C5": -1.14, "H6": 0.01}, "work_function_eV": {"clean": 4.06, "with_it": 4.01}, "d_band_centre_of_the_bonded_atoms_when_clean_eV": -3.8, "largest_move_of_a_slab_atom_Å": 0.84, "poses_and_their_eV_above_it_on_the_structures_mesh": [["C to 3 Al and 1 Cu; C to 1 Al (×2); C to 2 Al", 0.0], ["C to 2 Al and 1 Cu; C to 2 Al (×2)", 0.05], ["C to 3 Al; C to 1 Al (×2); C to 2 Al", 0.09], ["C to 3 Al; C to 1 Al; C to 2 Al and 1 Cu; C to 2 Al", 0.14], ["C to 2 Al and 1 Cu; C to 1 Al; C to 2 Al (×2)", 0.27]], "structure_Å": "C1 0.00 0.00 0.91; C2 1.25 -0.23 1.75; H3 1.10 -0.60 2.77; C4 2.50 0.24 1.30; C5 3.89 0.26 1.70; H6 4.16 0.02 2.75; Cu(s) 0.23 0.09 -1.13; Al(s) -1.66 -0.98 0.39; Al(s) -0.78 1.88 0.38; Al(s) 1.28 -1.79 0.21; Al(s) 2.25 1.20 -0.38; Al(s) 4.54 -1.09 0.28; Al(s) 4.96 1.71 0.56"}, "doubts": ["Some of these results are doubtful; see the notes after them."], "notes_on_the_results": {"doubts": ["It moves distant atoms of the slab by up to 0.55 Å, so its energy may include a change of the face itself."]}, "run_times": ["a search for a fragment's poses with the learned potential PET-MAD (94 atoms): 436 s on 16 vCPUs (AMD EPYC).", "relaxations with a learned potential, and not DFT (94 atoms): 23 s on one shared H100.", "rev-vdW-DF2 relaxation of a slab, 6 runs (88 to 94 atoms): 45 to 151 s each on 16 vCPUs (AMD EPYC).", "rev-vdW-DF2 single point on a slab, with a search for lower electronic states, 4 runs (88 to 94 atoms): 23 to 249 s each on 16 vCPUs (AMD EPYC).", "r²SCAN+rVV10 single point on a slab, with a search for lower electronic states, 2 runs (88 to 94 atoms): 96 to 112 s each on 16 vCPUs (AMD EPYC).", "optB88-vdW single point on a slab, with a search for lower electronic states, 2 runs (88 to 94 atoms): 29 to 38 s each on 16 vCPUs (AMD EPYC).", "RPBE single point on a slab, with a search for lower electronic states, 2 runs (88 to 94 atoms): 28 to 34 s each on 16 vCPUs (AMD EPYC).", "rev-vdW-DF2 force constants of an adsorbate by finite differences in the DFT code (94 atoms): 636 s on 16 vCPUs (AMD EPYC)."]}